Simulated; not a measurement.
{"formula": "Mg2SiS4", "space_group": "I-42m", "property": "relaxed structure and formation energy", "method": {"name": "r²SCAN", "program": "dft", "known_error": "On compounds other than oxides and halides in our tests, it missed measured formation enthalpies by 0.06 eV per atom and volumes by 1.6% on average. Its competing phases and elements may have used any of our builds. Put on one zero, their energies agreed within 0.13 meV per atom in nine of ten, but about one magnetic run in fifty ended in another state."}, "notes": ["A learned potential took the relaxation's first steps, and DFT finished it. No distortion of lower symmetry was looked for, except any that an order of spins or orbitals brings, so the crystal may be unstable against one.", "The hull is built from a list of measured and predicted phases of these elements, in the same method. Most of those were relaxed by a learned potential and then loosely by DFT, which in a few left the potential's cell as it was.", "The formation energy is relative to hcp Mg, diamond Si and orthorhombic S₈.", "The gap in r²SCAN is typically 20 to 30% too narrow, by our tests."], "structure": {"cell": {"a": 5.913, "c": 9.379}, "sites": [["Mg", "4d", 0, 0.5, 0.25], ["Si", "2a", 0, 0, 0], ["S", "8i", 0.2193, 0.2193, 0.115]], "relaxed_in": "r²SCAN", "before_relaxation": {"source": "a calculated one from the Alexandria database", "space_group": "I-42m", "cell": {"a": 5.938, "c": 9.46}, "sites": [["Mg", "4d", 0, 0.5, 0.25], ["Si", "2a", 0, 0, 0], ["S", "8i", 0.2199, 0.2199, 0.1142]]}}, "values": {"formation_energy_eV_per_atom": -1.275, "energy_above_hull_meV_per_atom": 53, "cohesive_energy_eV_per_atom": 4.12, "band_gap_eV": 4.13, "gap_is_direct": false, "least_direct_gap_eV": 4.41, "density_g_per_cm3": 2.08, "volume_Å3_per_atom": 23.42, "magnetic_order": "none", "dimensions_of_bonding": 3, "is_polar": false, "nearest_neighbours_Å": {"Si–S": 2.13, "Mg–S": 2.46}, "neighbours": {"Mg": "4 S at 2.46 Å [MgS₄ tetrahedron, angles 105 to 118°]", "Si": "4 S at 2.13 Å [SiS₄ tetrahedron, angles 105 to 119°]", "S": "1 Si at 2.13 Å and 2 Mg at 2.46 Å"}, "shortest_distances_of_other_pairs_Å": {"Mg–Si": 3.77}, "lowest_mixture_of_other_formulas": [{"formula": "MgS", "space_group": "Fm-3m", "share_of_atoms": 0.571, "formation_energy_eV_per_atom": -1.677, "structure_is_from": "the Materials Project"}, {"formula": "SiS2", "space_group": "Ibam", "share_of_atoms": 0.429, "formation_energy_eV_per_atom": -0.759, "structure_is_from": "the Materials Project"}], "energy_above_that_mixture_meV_per_atom": 9}, "notes_on_the_results": {"notes": ["Through its 4 S, Mg shares corners with 4 Mg (Mg–S–Mg 117°) and 4 Si. Through its 4 S, Si shares corners with 8 Mg.", "The crystal lies 53 meV per atom above another structure of this formula, one from the Materials Project in space group Pnma. That structure has a formation energy of −1.327 eV per atom and 20.0 Å³ per atom, and is listed with 28 atoms in its primitive cell. On its own mesh of k-points, that structure's gap is 3.5 eV in r²SCAN. The Materials Project or the COD lists a sample in that space group.", "No moments survive from a start with parallel spins.", "The band gap is indirect, from a point near k = (0.57, 0, 0) to Γ. The least direct gap lies at a point near k = (0.14, 0, 1). Here k is in the reciprocal axes of the conventional cell."]}, "run_times": {"relaxation_and_ground_state": ["The learned potential PET-MAD, first guess at the structure, which DFT may not use (7 atoms): 12 s on 4 vCPUs (AMD EPYC).", "r²SCAN single point, 2 runs (7 atoms): 9 s (75 k-points, spin-polarised) and 12 s (245 k-points) on 4 vCPUs (AMD EPYC).", "r²SCAN relaxation (7 atoms, 75 k-points, 5 steps): 9 s on 4 vCPUs (AMD EPYC).", "r²SCAN single point with band energies, 2 runs (7 atoms, 75 k-points): 7 s (bands at 32 k-points) and 11 s (bands at 60 k-points) on 4 vCPUs (AMD EPYC).", "Together these used 4.0 vCPU-minutes."]}}